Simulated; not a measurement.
{"formula": "Sr3CoON2", "space_group": "P4/mmm", "property": "lattice thermal conductivity", "of": {"temperature_K": 300}, "method": {"name": "the phonons' Boltzmann equation with three-phonon, four-phonon and isotope scattering but none by spins, and wave-like tunnelling between branches, on forces from r²SCAN", "program": "The DFT code, phono3py 4.13 and FourPhonon 1.3, with our own scripts for the force constants", "known_error": "In our test of r²SCAN near 300 K on 44 crystals that are bonded in three dimensions, it lay typically 13% above single crystals' measured values and 50% above polycrystals', and one in ten was off by a factor of 2. None of those was a metal or a magnet, or held hydrogen."}, "notes": ["The crystal is taken as perfectly ordered, and any mixing of its elements on one kind of site, as in a solid solution, would usually lower the conductivity, and greatly if their masses differ widely.", "The conductivity is a mean over directions, for the perfect lattice as it is at 0 K, whether or not that survives to this temperature.", "The force constants were fitted to the forces in 48 randomly displaced supercells, with Born charges found by perturbation theory with PBEsol+U, on the crystal as relaxed in that, with a U of 3.32 eV on Co.", "The strongest bonds set the cubic forces' share, which says little of a loosely held atom.", "The carriers' medians are weighted by the heat that each mode carries, and that of the free path needn't be the product of the other two. These medians follow whichever modes still carry the heat, so more scattering can raise them.", "Branches are counted from the lowest at each wavevector.", "The phonons' mesh has 1,575 wavevectors, and a listed mode's share of the heat is that of all its equivalent wavevectors together. The modes nearest Γ also stand for the longer waves that the mesh misses, so their shares, and those of the lowest frequencies, depend on the mesh.", "Tunnelling between branches is in the conductivity, and is left out of the shares of the heat and of the medians.", "An element's sites are numbered in the order in which the structure lists them.", "The heat capacity and the diffusivity too are the vibrations' alone.", "Wavevectors q are in the reciprocal axes of the conventional cell.", "The remaining notes are on the crystal's structure and ground state.", "r²SCAN can choose the wrong magnetic order, or give one to a crystal that really has none."], "caution": "The crystal's structure or ground state is in some doubt; see the notes after the results.", "structure": {"cell": {"a": 3.778, "c": 8.894}, "sites": [["Sr", "1a", 0, 0, 0], ["Sr", "2h", 0.5, 0.5, 0.2824], ["Co", "1b", 0, 0, 0.5], ["O", "1c", 0.5, 0.5, 0], ["N", "2g", 0, 0, 0.3006]], "relaxed_in": "r²SCAN", "starting_structure": "a calculated one, made by putting other elements into a structure from the Materials Project or the Crystallography Open Database and relaxing it with the learned potential PET-OMat"}, "values": {"conductivity_W_per_m_K": 5.5, "conductivity_by_axis_W_per_m_K": {"a": 5.3, "b": 5.3, "c": 6.1}, "isotopically_pure_conductivity_W_per_m_K": 5.6, "conductivity_in_100_nm_grains_W_per_m_K": 4.0, "conductivity_by_axis_within_one_100_nm_grain_W_per_m_K": {"a": 3.8, "b": 3.8, "c": 4.2}, "frequency_below_which_heat_is_carried_in_100_nm_grains_cm-1": {"50%": 94, "90%": 180}, "percent_of_heat_by_the_lowest_three_branches_in_100_nm_grains": 51, "lattice_thermal_diffusivity_mm2_per_s": 2.8, "isochoric_heat_capacity_MJ_per_m3_K": 1.99, "heat_carriers": {"median_free_path_nm": 23, "median_speed_km_per_s": 2.7, "median_lifetime_ps": 8.2, "percent_of_heat_capacity_that_carries_half_the_heat": 1.8}, "frequency_below_which_heat_is_carried_cm-1": {"50%": 73, "90%": 160}, "percent_of_heat_by_frequency_cm-1": {"0 to 50": 35, "50 to 100": 31, "100 to 150": 21, "150 to 200": 8, "200 to 250": 0, "250 to 300": 1, "over 300": 4}, "percent_of_heat_by_branch": {"1": 26, "2": 19, "3": 18, "4": 6, "5": 7, "6": 4, "7 to 21": 21}, "modes_that_carry_the_most_heat": [{"branch": 3, "at": "q = (1/15, 0, 1/7)", "equivalent_wavevectors": 8, "frequency_cm-1": 43, "speed_km_per_s": 5.4, "lifetime_ps": 27, "percent_of_heat": 3.9}, {"branch": 1, "at": "q = (1/15, 0, 0)", "equivalent_wavevectors": 4, "frequency_cm-1": 17, "speed_km_per_s": 2.9, "lifetime_ps": 130, "percent_of_heat": 3.3}, {"branch": 3, "at": "q = (1/15, 0, 0)", "equivalent_wavevectors": 4, "frequency_cm-1": 30, "speed_km_per_s": 5.1, "lifetime_ps": 34, "percent_of_heat": 2.7}, {"branch": 1, "at": "q = (1/15, 1/15, 1/7)", "equivalent_wavevectors": 8, "frequency_cm-1": 29, "speed_km_per_s": 2.9, "lifetime_ps": 68, "percent_of_heat": 2.4}, {"branch": 2, "at": "q = (1/15, 1/15, 0)", "equivalent_wavevectors": 4, "frequency_cm-1": 24, "speed_km_per_s": 2.8, "lifetime_ps": 95, "percent_of_heat": 1.9}, {"branch": 1, "at": "q = (0, 0, 1/7)", "equivalent_wavevectors": 2, "frequency_cm-1": 16, "speed_km_per_s": 2.9, "lifetime_ps": 160, "percent_of_heat": 1.8}, {"branch": 2, "at": "q = (0, 0, 1/7)", "equivalent_wavevectors": 2, "frequency_cm-1": 16, "speed_km_per_s": 2.9, "lifetime_ps": 160, "percent_of_heat": 1.8}, {"branch": 1, "at": "q = (1/15, 1/15, 0)", "equivalent_wavevectors": 4, "frequency_cm-1": 24, "speed_km_per_s": 2.8, "lifetime_ps": 86, "percent_of_heat": 1.7}], "heat_capacity_weighted_anharmonic_linewidth_percent_of_frequency": 3.1, "cubic_forces_at_classical_thermal_displacements_percent_of_harmonic": 20, "four_phonon_percent_of_heat_carrying_phonons_scattering": 11, "tunnelling_percent_of_conductivity": 4}, "ground_state": {"method": "r²SCAN", "program": "dft", "energy_above_hull_meV_per_atom": 8, "magnetic_order": "antiferromagnetic"}, "notes_on_the_results": {"notes": ["The forces are those of the antiferromagnetic state that was calculated, at 0 K. Its spins then have less symmetry than the crystal, so the fit averages the force constants over their domains, and misses the harmonic forces by 1.6%. Heat that the spins carry is left out, and so is their scattering of phonons. That scattering would lower the lattice's part, above all where the spins are disordered. In our test at 300 K, MnF₂, MnO and MnTe, and NiO and Fe₂O₃ with a U, came out at 0.7 to 1.4 times their measured conductivities, but Cr₂O₃ at 3.4 times.", "The conductivity would be 14% higher without four-phonon scattering, and 1% lower in the relaxation-time approximation.", "Our own correction for the longest sound waves, which phono3py's mesh samples poorly, gives 9% of the conductivity.", "The grains' walls are taken to scatter every phonon. The conductivity in grains includes 0.23 W/(m K) of tunnelling, which was calculated again with the walls' scattering added to the modes' widths. The values by axis within one grain include tunnelling.", "Tunnelling isn't calculated again for the mean values without four-phonon scattering and with one isotope of each element, but is held at 0.23 W/(m K).", "By the fitted force constants, the lowest optical mode at Γ is 94 cm⁻¹, moving the atoms mostly perpendicular to c, with 91% of its kinetic energy on Sr (91% on Sr2); and the lowest mode of the waves that double the cell, at Z, is 47 cm⁻¹, moving the atoms mostly perpendicular to c, with 90% of its kinetic energy on Sr (48% on Sr1 and 43% on Sr2). A mode can be low because its atoms are heavy, so these shares needn't show which atom is held most loosely.", "A separate calculation of its harmonic spectrum, by frozen waves, found no imaginary mode at its own wavevectors.", "The remaining notes are on the crystal's structure and ground state.", "Without a U, the gap in r²SCAN of a compound with moments on an open d shell can be several times too narrow."]}, "run_times": {"this_property": ["Drawing of randomly displaced supercells: 1 s on 4 vCPUs (Intel Xeon).", "r²SCAN single point, 54 runs (spin-polarised): from 26 s (42 atoms, 2×2×2 k-mesh) to 2.6 min (70 atoms, 18 k-points) on 16 vCPUs, summing to 52 min.", "PBEsol+U single point, 5 runs (14 atoms, spin-polarised): from 6 s (24 k-points, light settings) to 18 s (150 k-points) on 4 vCPUs (AMD EPYC), summing to 56 s.", "PBEsol+U search for the lowest filling of the orbitals, 2 runs (14 atoms, 12 k-points, spin-polarised, light settings): 5 to 8 s each on 4 vCPUs (AMD EPYC).", "PBEsol+U relaxation (14 atoms, 40 k-points, spin-polarised, 6 steps): 19 s on 4 vCPUs (AMD EPYC).", "PBEsol+U single point with band energies, 2 runs (14 atoms, 150 k-points, spin-polarised): 11 s (bands at 25 k-points) and 16 s (bands at 66 k-points) on 16 vCPUs (AMD EPYC).", "PBEsol+U DFPT permittivity and Born charges with their ground state (14 atoms, 112 k-points, further k-points of its own for the field's response, spin-polarised): 74 s on 16 vCPUs (AMD EPYC).", "phono3py and FourPhonon, phonon Boltzmann transport with three-phonon scattering and randomly sampled four-phonon processes, after a fit of force constants to given forces (7 atoms, 1,575 three-phonon q-points): 2.0 min on 16 vCPUs (AMD EPYC).", "Together these used 15 vCPU-hours."]}}